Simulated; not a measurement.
{"formula": "ZrCoC", "space_group": "P-62m", "property": "magnetic moments under pressure", "method": {"name": "r²SCAN, from cells of slightly less and more volume with the shape and atoms relaxed, at 0 K", "program": "dft", "known_error": "In our tests of r²SCAN on three strongly magnetic metals, the net moment's fall with pressure was within 12% of the measured one in two of them, but three times too small in YFe₂, and in 29 crystals whose d ln m/d ln V was 1 or more, another meta-GGA found no magnetic order in half, and typically differed by a factor of two in the rest."}, "notes": ["The remaining notes are on the crystal's structure and ground state.", "r²SCAN can give a metal moments that are too large, or that the real one lacks, and can choose the wrong order."], "values": {"log_moment_slope_with_log_volume": 1.28, "hydrostatic_bulk_modulus_GPa": 235}, "structure": {"cell": {"a": 6.023, "c": 3.272}, "sites": [["Zr", "3f", 0.4068, 0, 0], ["Co", "3g", 0.7611, 0, 0.5], ["C", "1a", 0, 0, 0], ["C", "2d", "1/3", "2/3", 0.5]], "relaxed_in": "r²SCAN", "starting_structure": "a guess, made by putting other elements into a known structure and scaling its cell"}, "ground_state": {"method": "r²SCAN", "program": "dft", "energy_above_hull_meV_per_atom": 344, "magnetic_order": "antiferromagnetic"}, "notes_on_the_results": {"notes": ["With 2% less and more volume (steps of 0.02 in ln V), and the shape and atoms relaxed, in the same magnetic order, the pressure changes by +4.90 and −4.49 GPa, which is a bulk modulus of 235 GPa. Each 1% of volume changes a by 0.36% and c by 0.27%.", "The integral of the spin density's size, which is 0.50 μB per atom, changes by −2.54% when squeezed and by +2.59% when stretched, so d ln m/d ln V is 1.28."]}, "run_times": {"this_property": ["r²SCAN relaxation in a fixed cell, 5 runs (18 atoms, 8×8×8 k-mesh, spin-polarised): from 33 s (2 steps) to 58 s (4 steps) on 16 vCPUs (AMD EPYC), summing to 3.4 min."]}}